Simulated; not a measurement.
{"formula": "FeAmTeO6", "space_group": "P-31c", "property": "orbital make-up of the electronic states", "method": {"name": "r²SCAN+U (U = 2.5 eV on Fe), with Löwdin's projections of the states", "program": "our DFT code", "known_error": "In our tests on eleven compounds of Cr to Ni, VASP's U, which acts on other orbitals than our DFT code's, gave the d states 1 to 9 points more of the valence edge, in one made the lowest empty state another band's, and moved the d states' centre up by up to 0.4 eV and the anion's p down by up to 0.6 in the five where those were compared, while another choice of orbitals often changes a share by 10 to 60% of itself."}, "notes": ["Our DFT code projects the states on free atoms' orbitals, made orthogonal by Löwdin's method, and our own script averages over energy, so counts and shares are approximate.", "A shell's centre is the mean energy of the middle 80% of its filled states, over all its element's atoms, and its marks are the means around their 10% and 90% points. Its count includes its share of the bonds, so a formally empty shell has one too.", "What a shell has below the lowest energy that is counted, as in the 2s bands of N, O and F, is left out, so its count can be short.", "Energies are from the valence-band top, and states are counted down to −12 eV, or −17 for Te 5s. A shell may have gaps between its marks, so its centre is a mean and needn't be a level. Weight in a distant band can pull a mark far out, and the centre too.", "The U lowers the filled states of the shell that it acts on and raises the empty ones, so these figures depend on its size.", "In reality the 5f states of Am are much changed by spin–orbit coupling and by correlation, which are left out, so their figures are only a rough guide.", "The shares of the highest filled and the lowest empty state are means over any states that are degenerate with them. Those within 0.3 eV can differ, since a flatter band nearby can outweigh that state.", "The rest of the states lies in shells that aren't named, such as most elements' outer s, or in no orbital, as between the atoms. Most metals' empty p shells aren't projected on, so their neighbours' counts and shares take in part of that weight.", "The d shell of Am is wide enough to take in part of the neighbours' states, so its weight in the filled states can be too high.", "These states are calculated without spin–orbit coupling, which would split Te 5p.", "The remaining notes are on the crystal's structure and ground state.", "Nearly all the compounds of Am from which the hull is built are copies of like elements' compounds, so a missing competing phase is likelier than usual.", "A partly filled 5f shell has several states in r²SCAN, and a calculation can end in one that is up to 0.1 eV per atom above the lowest, with another gap and another ranking of the magnetic orders. In our tests against measurement, r²SCAN bound trivalent americium too weakly, by about 0.8 eV for each Am atom, and tetravalent by 0.4. So it can make americium divalent where it really isn't.", "The ground state's moments on americium are the spins alone, without the orbital moments that spin–orbit coupling brings. In trivalent americium, the usual kind, the orbital moment cancels the spin, so americium may really have no moment.", "r²SCAN puts the filled 5f levels of americium too high and the empty ones too low, so the real gap may be much wider than r²SCAN's, as it was by 1.5 to 2 eV in our tests of three dioxides.", "The ground state's two gaps alone don't show whether spin–orbit coupling has inverted the bands.", "With spin–orbit coupling a gap in r²SCAN+U is usually too narrow, unless the bands are inverted, so it needn't be nearer the real one than the gap without.", "r²SCAN+U can choose the wrong magnetic order, or give one to a crystal that really has none."], "caution": "The crystal's structure or ground state is in some doubt; see the notes after the results.", "values": {"filled_shells": {"Fe 3d": {"electrons_per_atom": 5.6, "centre_eV": -6.86, "lower_mark_eV": -8.2, "upper_mark_eV": -2.9}, "Am 6d": {"electrons_per_atom": 1.0, "centre_eV": -4.67, "lower_mark_eV": -7.4, "upper_mark_eV": -2.7}, "Am 5f": {"electrons_per_atom": 6.2, "centre_eV": -0.67, "lower_mark_eV": -2.3, "upper_mark_eV": -0.1}, "Te 5s": {"electrons_per_atom": 0.7, "centre_eV": -10.78, "lower_mark_eV": -11.0, "upper_mark_eV": -10.0}, "Te 5p": {"electrons_per_atom": 1.2, "centre_eV": -6.83, "lower_mark_eV": -8.0, "upper_mark_eV": -5.4}, "O 2p": {"electrons_per_atom": 5.0, "centre_eV": -4.05, "lower_mark_eV": -7.1, "upper_mark_eV": -2.2}}, "shares_within_0.3_eV_of_the_valence_band_top_percent": {"Am 5f": 87, "O 2p": 9, "Fe 3d": 2, "the rest": 2}, "shares_within_0.3_eV_of_the_conduction_band_bottom_percent": {"Am 5f": 86, "O 2p": 7, "Fe 3d": 4, "the rest": 2}, "shares_of_the_highest_filled_state_percent": {"Am 5f": 82, "O 2p": 13, "Fe 3d": 3, "the rest": 2}, "shares_of_the_lowest_empty_state_percent": {"Am 5f": 87, "Fe 3d": 6, "O 2p": 4, "the rest": 2}, "other_spins_edge_below_the_valence_band_top_eV": 1.37, "other_spins_edge_above_the_conduction_band_bottom_eV": 1.6, "top_and_bottom_have_opposite_spins": false}, "structure": {"cell": {"a": 5.2, "c": 10.088}, "sites": [["Fe", "2c", "1/3", "2/3", 0.25], ["Am", "2b", 0, 0, 0], ["Te", "2d", "2/3", "1/3", 0.25], ["O", "12i", 0.0142, 0.3739, 0.6426]], "relaxed_in": "r²SCAN+U (U = 2.5 eV on Fe)", "starting_structure": "a guess, made by putting other elements into another crystal's structure, with its cell estimated from like compounds, by learned potentials and a fit to DFT's volumes"}, "ground_state": {"method": "r²SCAN+U", "program": "our DFT code", "energy_above_hull_meV_per_atom": 0, "magnetic_order": "ferrimagnetic"}, "notes_on_the_results": {"notes": ["The remaining notes are on the crystal's structure and ground state.", "A distortion to a lower symmetry strains the crystal by up to 0.6% and shifts atoms by up to 0.04 Å, which is averaged out in the structure that is given."]}, "run_times": {"this_property": ["Our DFT code, r²SCAN+U single point with density of states (36 atoms, 72 k-points, 462-point k-mesh for the density of states, spin-polarised): 6.2 min on 16 vCPUs (AMD EPYC)."]}}